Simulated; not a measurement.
{"formula": "CaMg2RuH8", "space_group": "P-3m1", "property": "band gap", "method": {"name": "HSE06, without phonons or spin–orbit coupling, but for the values that name the coupling", "program": "dft", "known_error": "In our tests on 13 compounds of Ru, Rh or Os without moments, to which it gave under 2.3 eV, HSE06's gap was always wider than the measured one, by 0.35 eV on average."}, "notes": ["If this gap lies between the filled and the empty d levels of Ru, excitations within that shell can absorb light far below it."], "values": {"band_gap_eV": 3.67, "gap_type": "indirect", "valence_top_at": "Γ", "conduction_bottom_at": "M", "least_direct_gap_eV": 4.52, "least_direct_gap_at": "M", "band_gap_with_spin_orbit_eV": 3.67}, "structure": {"cell": {"a": 4.582, "c": 6.276}, "sites": [["Ca", "1a", 0, 0, 0], ["Mg", "2d", "1/3", "2/3", 0.3644], ["Ru", "1b", 0, 0, 0.5], ["H", "2d", "1/3", "2/3", 0.0643], ["H", "6i", 0.1683, 0.8317, 0.6613]], "relaxed_in": "r²SCAN", "starting_structure": "a calculated one, made by putting other elements into a structure from the Materials Project or the Crystallography Open Database and relaxing it with the learned potential PET-OMat"}, "ground_state": {"method": "r²SCAN", "program": "dft", "energy_above_hull_meV_per_atom": 20, "band_gap_eV": 2.98, "magnetic_order": "none"}, "notes_on_the_results": {"notes": ["Spin–orbit coupling doesn't change the gap in r²SCAN on this structure, and so is taken not to change HSE06's."]}, "run_times": {"this_property": ["HSE06 single point with band energies (12 atoms, 100 k-points, bands at 3 k-points): 21 s on 16 vCPUs (Intel Xeon).", "r²SCAN+SOC single point with band energies (12 atoms, 100 k-points, with a search for the band edges over many further k-points): 2 s on 16 vCPUs (AMD EPYC).", "Together these used 6.1 vCPU-minutes.", "Of these, the runs added for a study of the band edges with spin–orbit coupling (methods run: r²SCAN+SOC) used 32 vCPU-seconds.", "A calculation may also rest on runs that weren't added for it."]}}